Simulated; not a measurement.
{"formula": "Zr5MnSb3", "space_group": "P-62m", "property": "relaxed structure and formation energy", "method": {"name": "r²SCAN", "program": "dft", "known_error": "On magnetic metals in our tests, it missed measured formation enthalpies by 0.08 eV per atom and volumes by 2% on average. Its competing phases and elements may have used one too. Put on one zero, their energies agreed within 0.13 meV per atom in nine of ten, but about one magnetic run in fifty ended in another state."}, "notes": ["A learned potential took the relaxation's first steps, and DFT finished it. No distortion of lower symmetry was looked for, except any that an order of spins or orbitals brings, so the crystal may be unstable against one.", "The values with spin–orbit coupling rest on a further run, with no atom moved and the spins started along c. All the others leave it out.", "The hull is built from a list of measured and predicted phases of these elements, in the same method. Most of those were relaxed by a learned potential and then loosely by DFT, which in a few left the potential's cell as it was.", "In our tests the cohesive energies of 22 transition metals missed by 0.4 eV per atom on average, and a compound carries its elements' errors in proportion.", "The states at the Fermi level are averaged over about 0.1 eV.", "A label such as Zr1 counts that element's sites, in the structure's order.", "The formation energy is relative to ω-Zr (lower in r²SCAN than its usual form), antiferromagnetic δ-Mn (lower in r²SCAN than its usual form) and rhombohedral Sb.", "r²SCAN can give a metal moments that are too large, or that the real one lacks, and can choose the wrong order."], "values": {"formation_energy_eV_per_atom": -0.657, "energy_above_hull_meV_per_atom": 56, "cohesive_energy_eV_per_atom": 5.02, "band_gap_eV": 0.0, "states_at_fermi_level_per_eV_per_atom": 0.57, "unenhanced_sommerfeld_coefficient_mJ_per_K2_per_mol_of_atoms": 1.35, "density_g_per_cm3": 7.64, "volume_Å3_per_atom": 21.16, "magnetic_order": "antiferromagnetic", "kind_of_order_is_decided_in_this_method": true, "net_moment_μB_per_formula_unit": 0.0, "formation_energy_with_spin_orbit_eV_per_atom": -0.656, "band_gap_with_spin_orbit_eV": 0.0, "states_at_fermi_level_with_spin_orbit_per_eV_per_atom": 0.57, "dimensions_of_bonding": 3, "is_polar": false, "nearest_neighbours_Å": {"Mn–Mn": 2.5, "Zr–Mn": 2.77, "Zr–Zr": 2.89, "Zr–Sb": 2.93}, "neighbours": {"Zr1": "2 Mn at 2.77 Å, 5 Sb (2 at 2.99, 1 at 3.07 and 2 at 3.08 Å) and 10 Zr (4 at 3.60, 4 at 3.75 and 2 at 3.85 Å)", "Zr2": "2 Mn at 2.78 Å, 5 Sb (2 at 2.93, 1 at 2.96 and 2 at 3.05 Å) and 8 Zr (4 at 3.44 and 4 at 3.75 Å)", "Zr3": "8 Zr (2 at 2.89 to 2.93 and 6 at 3.44 to 3.60 Å) and 6 Sb (3 at 3.06 and 3 at 3.10 Å)", "Mn": "1 Mn at 2.50 Å and 6 Zr (3 at 2.77 and 3 at 2.78 Å)", "Sb1": "9 Zr at 2.99 to 3.07 Å", "Sb2": "9 Zr at 2.93 to 3.10 Å"}, "shortest_distances_of_other_pairs_Å": {"Mn–Sb": 3.47, "Sb–Sb": 3.57}, "lowest_mixture_of_other_formulas": [{"formula": "Zr10Sb7", "space_group": "P-31m", "share_of_atoms": 0.687, "formation_energy_eV_per_atom": -0.831, "structure_is_from": "our own calculations"}, {"formula": "Zr10MnSb5", "space_group": "I422", "share_of_atoms": 0.162, "formation_energy_eV_per_atom": -0.714, "structure_is_by_analogy": true}, {"formula": "ZrMn2", "space_group": "P6_3/mmc", "share_of_atoms": 0.151, "formation_energy_eV_per_atom": -0.171, "structure_is_from": "the Materials Project"}], "energy_above_that_mixture_meV_per_atom": 56}, "structure": {"cell": {"a": 8.689, "c": 5.826}, "sites": [["Zr", "3f", 0.2555, 0, 0], ["Zr", "3g", 0.7137, 0, 0.5], ["Zr", "4h", "1/3", "2/3", 0.2518], ["Mn", "2e", 0, 0, 0.2854], ["Sb", "3f", 0.6093, 0, 0], ["Sb", "3g", 0.3725, 0, 0.5]], "relaxed_in": "r²SCAN", "before_relaxation": {"source": "a calculated one from the Materials Cloud three-dimensional crystals database, as copied in the data set Massive Atomic Diversity", "space_group": "P6_3/mcm", "cell": {"a": 8.556, "c": 5.735}, "sites": [["Zr", "4d", "1/3", "2/3", 0], ["Zr", "6g", 0.2553, 0, 0.25], ["Mn", "2b", 0, 0, 0], ["Sb", "6g", 0.6098, 0, 0.25]]}}, "notes_on_the_results": {"notes": ["The crystal's relaxation began in space group P6_3/mcm with 18 atoms in the primitive cell, and didn't keep that symmetry.", "Another structure of this formula, one built by analogy with a form of Zr₅FeSb₃, in space group P6_3/mcm, lies 2 meV per atom above the crystal, which counts as a tie, and has nearly the same volume.", "Against the structure on which the magnetic orders were first compared, the lowest one's relaxation shifts atoms by up to 0.21 Å."]}, "run_times": {"relaxation_and_ground_state": ["r²SCAN single point (18 atoms, 36 k-points, spin-polarised): 30 s on 4 vCPUs (AMD EPYC).", "r²SCAN single point, 19 runs (spin-polarised): from 13 s (18 atoms, 252 k-points, light settings) to 3.9 min (72 atoms, 120 k-points) on 16 vCPUs (AMD EPYC), summing to 24 min.", "r²SCAN relaxation, 5 runs (spin-polarised): from 38 s (18 atoms, 175 k-points, 6 steps) to 4.6 min (36 atoms, 72 k-points, 9 steps) on 16 vCPUs (AMD EPYC), summing to 12 min.", "r²SCAN single point with band energies (36 atoms, 240 k-points, bands at 71 k-points, spin-polarised): 5.2 min on 16 vCPUs (AMD EPYC).", "r²SCAN single point with density of states (36 atoms, 32 k-points, 256-point k-mesh for the density of states, spin-polarised): 1.9 min on 16 vCPUs (AMD EPYC).", "r²SCAN+SOC single point with density of states (36 atoms, 32 k-points, 256-point k-mesh for the density of states): 43 min on 16 vCPUs (AMD EPYC).", "Together these used 23 vCPU-hours."]}}